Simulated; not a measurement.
{"series": "Ti through openings in monolayer 1H-NbS₂", "what_changes": "the opening", "about": "These values are gathered from the members' own records, and the series may have further members that aren't given here. A pair of members is compared in the methods that have both. The methods disagree on it if two put it in opposite orders, each by more than any stated margin, and it's otherwise too close to tell if one is within that margin. Signs are counted likewise. A percentage is null where the mean size is within the margin. Agreement between methods doesn't show that they're right.", "quantities": [{"quantity": "the barrier for one neutral atom to pass through, from where it lands on the upper face (0 where it falls into the opening; a low one can hide a deep trap, as it leaves out the energy to get away), in eV", "methods_and_checks": ["Plane-wave PAW DFT in our DFT code, on a neutral, free-standing sheet. r²SCAN+rVV10 (in TaS₂ and NbS₂, rev-vdW-DF2) relaxed the minima and paths, which the learned potential PET-MAD-S 1.6 proposed, and the other functionals are single points at its structures. The barriers are unchecked, as we found no measured one for a metal's passage through a known opening. Against related measurements, mostly on supported sheets or bulk crystals, r²SCAN+rVV10 missed two of our marks. Taking a top under the free atom's energy plus 0.3 eV as passable, it gave 4 of 5 reported outcomes (3 of them inferred with DFT's help), but not the only one that was blocked, Au at bilayer silica. For K on graphene it gave a binding 46% (0.46 eV) stronger, and a height just over 7% lower, than those on graphite, against marks of 25% and 7%. It met our marks on 6 bond lengths in graphene's holes (1.2% off on average; 4 are EXAFS fits of N-doped carbon powders) and on adatoms' sites and magnetism (5 of 6 right, but not Co's site). The search can miss a lower path or minimum. A second one, with other random starts and twice the effort, moved 5 of 58 random cases' barriers by over 0.1 eV: one down by 0.4 eV (53%), and four up by 8 to 14%. Another learned potential led DFT to a barrier over 0.1 eV lower in 2 of 27 (by 4 to 5%), and to such a deeper minimum in 1 of 28 (by 7% of its binding). Cells about twice as large moved 10 barriers by 0.05 eV on average (1.5% of their mean, but 45% of the smallest), and their binding energies by up to 7%, though the cases that depend most on the k-mesh weren't among them. In 4 cases VASP, on the same structures, differed by up to 0.02 eV in the barrier (at most 8%) and up to 0.13 eV in the binding energy (29% of that one)."], "members": [{"member": "no defect", "rev-vdW-DF2": 3.21, "r²SCAN+rVV10": 3.45, "RPBE": 3.23}, {"member": "one S vacancy in the upper face", "rev-vdW-DF2": 1.46, "r²SCAN+rVV10": 1.5, "RPBE": 1.25}, {"member": "two S vacancies, one in each face and as close as they can be", "note": "A trap lies on the path, out of which the atom has to climb about 2.0 eV in rev-vdW-DF2, more than the barrier from above.", "rev-vdW-DF2": 1.79, "r²SCAN+rVV10": 1.85, "RPBE": 1.67}], "agreement": {"margin": 0.1, "all methods": {"on_each_member's_sign": {"agree": 3, "disagree": 0}, "on_each_pair's_order": {"agree": 3, "disagree": 0}}, "r²SCAN+rVV10 against rev-vdW-DF2": {"on_each_member's_sign": {"agree": 3, "disagree": 0}, "on_each_pair's_order": {"agree": 3, "disagree": 0}, "mean_difference": 0.113, "mean_absolute_difference_as_percent_of_the_mean_size": 5.3, "mean_absolute_difference_in_changes_between_members_as_percent_of_their_mean_size": 11.4}, "RPBE against rev-vdW-DF2": {"on_each_member's_sign": {"agree": 3, "disagree": 0}, "on_each_pair's_order": {"agree": 3, "disagree": 0}, "mean_difference": -0.103, "mean_absolute_difference_as_percent_of_the_mean_size": 5.4, "mean_absolute_difference_in_changes_between_members_as_percent_of_their_mean_size": 13.1}}}, {"quantity": "the atom's binding energy in the deepest minimum that was found at the opening with the sheet's atoms in their places, from the free atom (positive where it binds), in eV", "methods_and_checks": ["Plane-wave PAW DFT in our DFT code, on a neutral, free-standing sheet. r²SCAN+rVV10 (in TaS₂ and NbS₂, rev-vdW-DF2) relaxed the minima and paths, which the learned potential PET-MAD-S 1.6 proposed, and the other functionals are single points at its structures. The barriers are unchecked, as we found no measured one for a metal's passage through a known opening. Against related measurements, mostly on supported sheets or bulk crystals, r²SCAN+rVV10 missed two of our marks. Taking a top under the free atom's energy plus 0.3 eV as passable, it gave 4 of 5 reported outcomes (3 of them inferred with DFT's help), but not the only one that was blocked, Au at bilayer silica. For K on graphene it gave a binding 46% (0.46 eV) stronger, and a height just over 7% lower, than those on graphite, against marks of 25% and 7%. It met our marks on 6 bond lengths in graphene's holes (1.2% off on average; 4 are EXAFS fits of N-doped carbon powders) and on adatoms' sites and magnetism (5 of 6 right, but not Co's site). The search can miss a lower path or minimum. A second one, with other random starts and twice the effort, moved 5 of 58 random cases' barriers by over 0.1 eV: one down by 0.4 eV (53%), and four up by 8 to 14%. Another learned potential led DFT to a barrier over 0.1 eV lower in 2 of 27 (by 4 to 5%), and to such a deeper minimum in 1 of 28 (by 7% of its binding). Cells about twice as large moved 10 barriers by 0.05 eV on average (1.5% of their mean, but 45% of the smallest), and their binding energies by up to 7%, though the cases that depend most on the k-mesh weren't among them. In 4 cases VASP, on the same structures, differed by up to 0.02 eV in the barrier (at most 8%) and up to 0.13 eV in the binding energy (29% of that one)."], "members": [{"member": "no defect", "rev-vdW-DF2": 7.05, "r²SCAN+rVV10": 6.16, "RPBE": 6.26}, {"member": "one S vacancy in the upper face", "rev-vdW-DF2": 6.35, "r²SCAN+rVV10": 5.93, "RPBE": 5.72}, {"member": "two S vacancies, one in each face and as close as they can be", "note": "In rev-vdW-DF2 a minimum with an atom of the sheet out of its place lies 0.24 eV deeper.", "rev-vdW-DF2": 6.25, "r²SCAN+rVV10": 5.75, "RPBE": 5.55}], "agreement": {"margin": 0.1, "all methods": {"on_each_member's_sign": {"agree": 3, "disagree": 0}, "on_each_pair's_order": {"agree": 2, "disagree": 0, "too_close_to_tell": 1}}, "r²SCAN+rVV10 against rev-vdW-DF2": {"on_each_member's_sign": {"agree": 3, "disagree": 0}, "on_each_pair's_order": {"agree": 2, "disagree": 0, "too_close_to_tell": 1}, "mean_difference": -0.603, "mean_absolute_difference_as_percent_of_the_mean_size": 9.2, "mean_absolute_difference_in_changes_between_members_as_percent_of_their_mean_size": 58.7}, "RPBE against rev-vdW-DF2": {"on_each_member's_sign": {"agree": 3, "disagree": 0}, "on_each_pair's_order": {"agree": 2, "disagree": 0, "too_close_to_tell": 1}, "mean_difference": -0.707, "mean_absolute_difference_as_percent_of_the_mean_size": 10.8, "mean_absolute_difference_in_changes_between_members_as_percent_of_their_mean_size": 20.0}}}]}